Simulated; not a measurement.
{"formula": "C9H7NS", "space_group": "P2_12_12_1", "property": "refractive index and optical absorption", "method": {"name": "r²SCAN+rVV10 by independent particles, moved to HSE06's gap, without excitons, local fields, phonons or spin–orbit coupling", "program": "dft", "known_error": "In our tests on three crystals of molecules or rare-gas atoms the refractive index was 6 to 9% too high, partly because their relaxed cells are denser than the measured ones."}, "notes": ["The onsets rest on HSE06's gap, which is too narrow in such crystals, and leave out excitons, which lower a real edge and so take back much of that error, or reverse it. In our two tests, that gap lay 0.3 and 0.4 eV above the measured edge of absorption.", "Coordinates of k are in the reciprocal axes of the conventional cell.", "The remaining notes are on the crystal's structure and ground state.", "In a crystal of molecules, the gap in r²SCAN+rVV10 was typically 35 to 45% narrower than by G₀W₀ in our tests."], "structure": {"cell": {"a": 5.67, "b": 8.58, "c": 15.374}, "sites": [["C", "4a", 0.0039, 0.0537, 0.4443], ["C", "4a", 0.0209, 0.193, 0.8483], ["C", "4a", 0.0135, 0.5847, 0.7174], ["C", "4a", 0.0405, 0.4318, 0.9961], ["C", "4a", 0.1078, 0.303, 0.2415], ["C", "4a", 0.1375, 0.913, 0.5639], ["C", "4a", 0.1594, 0.7996, 0.6335], ["C", "4a", 0.2143, 0.1274, 0.46], ["C", "4a", 0.2245, 0.5855, 0.7635], ["H", "4a", 0.0592, 0.7981, 0.2238], ["H", "4a", 0.115, 0.5856, 0.1078], ["H", "4a", 0.1234, 0.0003, 0.7681], ["H", "4a", 0.1979, 0.3608, 0.9969], ["H", "4a", 0.1846, 0.1949, 0.8847], ["H", "4a", 0.2076, 0.7762, 0.9252], ["H", "4a", 0.2383, 0.4987, 0.3142], ["N", "4a", 0.1368, 0.1985, 0.1784], ["S", "4a", 0.1408, 0.9524, 0.0468]], "relaxed_in": "r²SCAN+rVV10", "starting_structure": "a measured one from the Crystallography Open Database"}, "values": {"refractive_index_at_long_wavelengths": 1.91, "electronic_permittivity": 3.64, "refractive_index_at_589_nm": 2.0, "refractive_index_at_589_nm_by_polarisation": {"along a": 1.96, "along b": 2.01, "along c": 2.04}, "birefringence_at_long_wavelengths": 0.035, "birefringence_at_589_nm": 0.084, "abbe_number": 12, "onset_of_direct_absorption_at_1_per_μm_eV": 3.74, "onset_above_band_gap_eV": 0.01, "onset_of_direct_absorption_at_10_per_μm_eV": 3.75, "direct_absorption_at_589_nm_per_μm": 0, "efficiency_of_an_ideal_solar_cell_0.5_μm_thick_by_direct_absorption_percent": 0.4}, "ground_state": {"method": "r²SCAN+rVV10", "program": "dft", "energy_above_hull_meV_per_atom": 215, "magnetic_order": "none"}, "notes_on_the_results": {"notes": ["Every transition is moved up by 0.67 eV, which makes the least direct gap 3.74 eV, as in HSE06. That is also its band gap, to within 0.02 eV.", "The transition across r²SCAN+rVV10's least direct gap, at a point near k = (0.38, 0, 0), is weak: its Kane energy 2|p|²/m is 0.79 eV, as a mean over polarisations (0.06 along a, 1.7 along b and 0.57 along c). That is summed over the 2 transitions within about 0.03 eV of the lowest. The first transition at that point whose mean Kane energy is 1 eV or more lies 0.17 eV higher. But absorption is strong just above that gap, so the transition across the least direct gap doesn't describe the edge.", "The polarisations' onsets lie close together: their spread, from where one reaches 1 per μm to where all do, is 0.01 eV.", "Up to 11 eV, the mean ε₂, smoothed by 0.1 eV, has 6 peaks, of which the lowest in energy and the most prominent are 8.0 at 4.0 eV, 2.6 at 4.6 eV, 2.2 at 5.7 eV and 4.5 at 6.4 eV.", "The remaining notes are on the crystal's structure and ground state.", "Its volume ends 6% smaller than in the measured structure from which it began. The calculation leaves out thermal and zero-point expansion."]}, "run_times": {"this_property": ["HSE06 single point with band energies (72 atoms, 8 k-points, bands at 5 k-points): 55 s on 32 vCPUs (Intel Xeon).", "r²SCAN+rVV10 single point with independent-particle optics (72 atoms, 24 k-points, 12-point k-mesh for the optics, 286 bands, k·p interpolation between the k-points): 1.7 min on 16 vCPUs (Intel Xeon).", "r²SCAN+rVV10 single point with independent-particle optics (72 atoms, 24 k-points, 1 k-point for the optics, 102 empty bands): 41 s on 16 vCPUs (Intel Xeon).", "Together these used 67 vCPU-minutes."]}}